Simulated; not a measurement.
{"formula": "SrGa2Sb2O7", "space_group": "R32", "property": "dielectric response", "method": {"name": "r²SCAN perturbation theory, at 0 K", "program": "dft", "known_error": "In our tests against measurements, in r²SCAN, electronic permittivities of main-group and closed-shell compounds were typically 4% too high (65 crystals)."}, "notes": ["The indices and the reflectance, at normal incidence, hold well below the gap and above the vibrations, and the polarisability is by Clausius and Mossotti's relation. A single permittivity is a mean over directions, and the single index and the reflectance follow from the mean electronic permittivity. The principal indices are listed lowest first, and the birefringence is their spread.", "Tensors have x along a and y in the plane of a and b, and a Born tensor is that of the atom at its site's listed position, with a row for each direction of the field. An element's sites are numbered in the structure's order.", "The listed frequencies are harmonic, at Γ and transverse, with each degenerate set given once. Stability away from Γ wasn't calculated.", "The values leave out spin–orbit coupling.", "The remaining notes are on the crystal's structure and ground state.", "The gap in r²SCAN is typically 20 to 30% too narrow, by our tests."], "caution": "Some of these results are doubtful; see the notes after them.", "values": {"static_permittivity": null, "electronic_permittivity": 3.43, "ionic_permittivity": null, "refractive_index": 1.85, "principal_refractive_indices": [1.753, 1.901, 1.901], "birefringence": 0.148, "reflectance_below_the_gap": 0.089, "electronic_polarisability_Å3_per_formula_unit": 21.7, "static_permittivity_tensor": null, "electronic_permittivity_tensor": [[3.61, 0, 0], [0, 3.61, 0], [0, 0, 3.07]], "born_charges_e": [{"site": "Sr", "mean": 2.69, "tensor": [[2.45, 0, 0], [0, 2.45, 0], [0, 0, 3.15]]}, {"site": "Ga", "mean": 2.76, "tensor": [[2.98, -0.38, 0], [0.38, 2.98, 0], [0, 0, 2.31]]}, {"site": "Sb", "mean": 2.63, "tensor": [[2.96, -0.21, 0], [0.21, 2.96, 0], [0, 0, 1.96]]}, {"site": "O1", "mean": -2.03, "tensor": [[-1.79, 0, 0], [0, -1.79, 0], [0, 0, -2.51]]}, {"site": "O2", "mean": -1.9, "tensor": [[-2.63, -0.5, 0.78], [-0.44, -1.56, -0.07], [0.31, -0.29, -1.53]]}], "infrared_active_frequencies_cm-1": [36, 60, 120, 143, 152, 186, 201, 231, 259, 270, 516, 518, 534, 616, 618, 709, 889], "permittivity_that_each_adds": null, "other_optical_frequencies_cm-1": [118, 250, 288, 594, 720], "highest_polar_longitudinal_frequency_cm-1": 910}, "structure": {"cell": {"a": 5.422, "c": 23.914}, "sites": [["Sr", "3a", 0, 0, 0], ["Ga", "6c", 0, 0, 0.4249], ["Sb", "6c", 0, 0, 0.2232], ["O", "3b", 0, 0, 0.5], ["O", "18f", 0.0102, 0.6267, 0.9343]], "relaxed_in": "r²SCAN", "starting_structure": "a calculated one, made by putting other elements into a structure from the Materials Project or the Crystallography Open Database and relaxing it with the learned potential PET-OMat"}, "ground_state": {"method": "r²SCAN", "program": "dft", "energy_above_hull_meV_per_atom": 32, "magnetic_order": "none"}, "notes_on_the_results": {"notes": ["The static permittivity is too unsure to count as a result. It rests on a polar vibration so soft, at 36 cm⁻¹, that a small error in the forces would change it by more than a fifth. As calculated, the static permittivity would be 20.0 in the plane of a and b and 6.16 along c, with a mean of 15.4. The polar vibrations' mean frequency, weighted by what each adds and taken over inverse squares, is only roughly 48 cm⁻¹.", "The lowest optical vibration's kinetic energy is 60% O, 23% Sb and 17% Ga, and the highest one's 94% O."]}, "run_times": {"this_property": ["r²SCAN DFPT Γ-point phonons, permittivity and Born charges with their ground state (12 atoms, 49 k-points, further k-points of its own for the field's response): 15 s on 16 vCPUs (AMD EPYC)."]}}